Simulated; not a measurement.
{"formula": "FeOs2Be3", "space_group": "P6_3/mmc", "property": "band gap", "method": {"name": "HSE06, without phonons or spin–orbit coupling", "program": "dft", "known_error": "In our tests HSE06 closed several narrow gaps, of up to 0.3 eV, and an optical one of 0.75 eV. A zero can also be false where the real crystal has a lower symmetry."}, "notes": ["The remaining notes are on the crystal's structure and ground state.", "r²SCAN puts the magnetic metals Cr, Fe and Co too low in energy beside many of their compounds, so one that has been made can seem unstable, most of all where that element is among its competing phases.", "r²SCAN can give a metal moments that are too large, or that the real one lacks, and can choose the wrong order."], "structure": {"cell": {"a": 4.447, "c": 7.102}, "sites": [["Fe", "2a", 0, 0, 0], ["Os", "4f", "1/3", "2/3", 0.0607], ["Be", "6h", 0.8275, 0.655, 0.25]], "relaxed_in": "r²SCAN", "starting_structure": "a calculated one, made by putting other elements into a structure from the Materials Project or the Crystallography Open Database and relaxing it with the learned potential PET-OMat"}, "values": {"band_gap_eV": 0.0}, "ground_state": {"method": "r²SCAN", "program": "dft", "energy_above_hull_meV_per_atom": 119, "band_gap_eV": 0.0, "band_gap_with_spin_orbit_eV": 0.0, "magnetic_order": "antiferromagnetic"}, "run_times": {"this_property": ["HSE06 single point with band energies (12 atoms, 144 k-points, bands at 8 k-points, spin-polarised): 74 s on 16 vCPUs (Intel Xeon).", "HSE06 single point (12 atoms, 144 k-points, spin-polarised): 65 s on 16 vCPUs (Intel Xeon).", "Together these used 37 vCPU-minutes."]}}